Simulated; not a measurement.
{"series": "dissociative adsorption, as the crystal changes (reaction: SiH₄(g) → SiH₃* + H*; face: (001)-2×1; cover of the other sites: none; strain: that of growth on Si; at the two atoms of one dimer (bare Si and bare Si))", "what_changes": "the crystal", "about": "These values are gathered from the members' own records, and the series may have further members that aren't given here. A pair of members is compared in the methods that have both. The methods disagree on it if two put it in opposite orders, each by more than any stated margin, and it's otherwise too close to tell if one is within that margin. Signs are counted likewise. A percentage is null where the mean size is within the margin. Agreement between methods doesn't show that they're right.", "quantities": [{"quantity": "the barrier from the lowest earlier minimum on the surface to the saddle, in eV", "methods_and_checks": ["Plane-wave PAW DFT on slabs in the DFT code, with no zero-point terms. A learned potential proposed the structures, r²SCAN+rVV10 converged them, and any other method is a single point on those. This sort of step missed our check against measurements. Against 3 measured activation energies of hydrides' and HCl's sticking on Si(001) and Ge(001), with zero-point terms added and the lowest of our mechanisms for each, r²SCAN+rVV10 was off by 0.33 eV on average (98% of their mean size), and too low in each. On the same structures the error was 0.26 eV (77%) in HSE06-D3(BJ), 0.21 eV (62%) in rev-vdW-DF2, 0.19 eV (57%) in RPBE. An apparent activation energy of sticking is only a rough measure of the saddle's energy from the gas. RPBE has no dispersion term, so can put a state that dispersion binds, as it does a large adsorbed molecule, far too high. The methods' agreement is therefore also counted without it."], "members": [{"member": "Si", "note": "Its own record lists a doubt.", "r²SCAN+rVV10": 0.23, "HSE06-D3(BJ)": 0.26, "rev-vdW-DF2": 0.3, "RPBE": 0.28}, {"member": "Si₀.₂₅Ge₀.₇₅", "r²SCAN+rVV10": 0.28, "HSE06-D3(BJ)": 0.33, "rev-vdW-DF2": 0.38, "RPBE": 0.36}, {"member": "Si₀.₅Ge₀.₅", "r²SCAN+rVV10": 0.42, "HSE06-D3(BJ)": 0.5, "rev-vdW-DF2": 0.5, "RPBE": 0.27}, {"member": "Si₀.₇₅Ge₀.₂₅", "r²SCAN+rVV10": 0.34, "HSE06-D3(BJ)": 0.37, "rev-vdW-DF2": 0.41, "RPBE": 0.38}], "agreement": {"margin": 0.03, "all methods but RPBE": {"on_each_member's_sign": {"agree": 4, "disagree": 0}, "on_each_pair's_order": {"agree": 5, "disagree": 0, "too_close_to_tell": 1}}, "all methods": {"on_each_member's_sign": {"agree": 4, "disagree": 0}, "on_each_pair's_order": {"agree": 2, "disagree": 2, "too_close_to_tell": 2}}, "HSE06-D3(BJ) against r²SCAN+rVV10": {"on_each_member's_sign": {"agree": 4, "disagree": 0}, "on_each_pair's_order": {"agree": 6, "disagree": 0}, "mean_difference": 0.0475, "mean_absolute_difference_as_percent_of_the_mean_size": 15.0, "mean_absolute_difference_in_changes_between_members_as_percent_of_their_mean_size": 27.0}, "rev-vdW-DF2 against r²SCAN+rVV10": {"on_each_member's_sign": {"agree": 4, "disagree": 0}, "on_each_pair's_order": {"agree": 5, "disagree": 0, "too_close_to_tell": 1}, "mean_difference": 0.08, "mean_absolute_difference_as_percent_of_the_mean_size": 25.2, "mean_absolute_difference_in_changes_between_members_as_percent_of_their_mean_size": 15.9}, "RPBE against r²SCAN+rVV10": {"on_each_member's_sign": {"agree": 4, "disagree": 0}, "on_each_pair's_order": {"agree": 2, "disagree": 2, "too_close_to_tell": 2}, "mean_difference": 0.005, "mean_absolute_difference_as_percent_of_the_mean_size": 25.2, "mean_absolute_difference_in_changes_between_members_as_percent_of_their_mean_size": 111.1}}}, {"quantity": "the largest rise on the whole way from the reactants to the products, any desorption included, in eV", "methods_and_checks": ["Plane-wave PAW DFT on slabs in the DFT code, with no zero-point terms. A learned potential proposed the structures, r²SCAN+rVV10 converged them, and any other method is a single point on those. This sort of step missed our check against measurements. Against 3 measured activation energies of hydrides' and HCl's sticking on Si(001) and Ge(001), with zero-point terms added and the lowest of our mechanisms for each, r²SCAN+rVV10 was off by 0.33 eV on average (98% of their mean size), and too low in each. On the same structures the error was 0.26 eV (77%) in HSE06-D3(BJ), 0.21 eV (62%) in rev-vdW-DF2, 0.19 eV (57%) in RPBE. An apparent activation energy of sticking is only a rough measure of the saddle's energy from the gas. RPBE has no dispersion term, so can put a state that dispersion binds, as it does a large adsorbed molecule, far too high. The methods' agreement is therefore also counted without it."], "members": [{"member": "Si", "note": "Its own record lists a doubt.", "r²SCAN+rVV10": 0.23, "HSE06-D3(BJ)": 0.26, "rev-vdW-DF2": 0.3, "RPBE": 0.28}, {"member": "Si₀.₂₅Ge₀.₇₅", "r²SCAN+rVV10": 0.28, "HSE06-D3(BJ)": 0.33, "rev-vdW-DF2": 0.38, "RPBE": 0.44}, {"member": "Si₀.₅Ge₀.₅", "r²SCAN+rVV10": 0.42, "HSE06-D3(BJ)": 0.5, "rev-vdW-DF2": 0.5, "RPBE": 0.42}, {"member": "Si₀.₇₅Ge₀.₂₅", "r²SCAN+rVV10": 0.34, "HSE06-D3(BJ)": 0.37, "rev-vdW-DF2": 0.41, "RPBE": 0.38}], "agreement": {"margin": 0.03, "all methods but RPBE": {"on_each_member's_sign": {"agree": 4, "disagree": 0}, "on_each_pair's_order": {"agree": 5, "disagree": 0, "too_close_to_tell": 1}}, "all methods": {"on_each_member's_sign": {"agree": 4, "disagree": 0}, "on_each_pair's_order": {"agree": 4, "disagree": 1, "too_close_to_tell": 1}}, "HSE06-D3(BJ) against r²SCAN+rVV10": {"on_each_member's_sign": {"agree": 4, "disagree": 0}, "on_each_pair's_order": {"agree": 6, "disagree": 0}, "mean_difference": 0.0475, "mean_absolute_difference_as_percent_of_the_mean_size": 15.0, "mean_absolute_difference_in_changes_between_members_as_percent_of_their_mean_size": 27.0}, "rev-vdW-DF2 against r²SCAN+rVV10": {"on_each_member's_sign": {"agree": 4, "disagree": 0}, "on_each_pair's_order": {"agree": 5, "disagree": 0, "too_close_to_tell": 1}, "mean_difference": 0.08, "mean_absolute_difference_as_percent_of_the_mean_size": 25.2, "mean_absolute_difference_in_changes_between_members_as_percent_of_their_mean_size": 15.9}, "RPBE against r²SCAN+rVV10": {"on_each_member's_sign": {"agree": 4, "disagree": 0}, "on_each_pair's_order": {"agree": 4, "disagree": 1, "too_close_to_tell": 1}, "mean_difference": 0.0625, "mean_absolute_difference_as_percent_of_the_mean_size": 19.7, "mean_absolute_difference_in_changes_between_members_as_percent_of_their_mean_size": 77.8}}}, {"quantity": "the saddle's energy from the gas, in eV", "methods_and_checks": ["Plane-wave PAW DFT on slabs in the DFT code, with no zero-point terms. A learned potential proposed the structures, r²SCAN+rVV10 converged them, and any other method is a single point on those. This sort of step missed our check against measurements. Against 3 measured activation energies of hydrides' and HCl's sticking on Si(001) and Ge(001), with zero-point terms added and the lowest of our mechanisms for each, r²SCAN+rVV10 was off by 0.33 eV on average (98% of their mean size), and too low in each. On the same structures the error was 0.26 eV (77%) in HSE06-D3(BJ), 0.21 eV (62%) in rev-vdW-DF2, 0.19 eV (57%) in RPBE. An apparent activation energy of sticking is only a rough measure of the saddle's energy from the gas. RPBE has no dispersion term, so can put a state that dispersion binds, as it does a large adsorbed molecule, far too high. The methods' agreement is therefore also counted without it."], "members": [{"member": "Si", "note": "Its own record lists a doubt.", "r²SCAN+rVV10": -0.18, "HSE06-D3(BJ)": -0.24, "rev-vdW-DF2": -0.06, "RPBE": 0.29}, {"member": "Si₀.₂₅Ge₀.₇₅", "r²SCAN+rVV10": -0.08, "HSE06-D3(BJ)": -0.13, "rev-vdW-DF2": 0.09, "RPBE": 0.44}, {"member": "Si₀.₅Ge₀.₅", "r²SCAN+rVV10": -0.09, "HSE06-D3(BJ)": -0.14, "rev-vdW-DF2": 0.07, "RPBE": 0.42}, {"member": "Si₀.₇₅Ge₀.₂₅", "r²SCAN+rVV10": -0.12, "HSE06-D3(BJ)": -0.18, "rev-vdW-DF2": 0.02, "RPBE": 0.37}], "agreement": {"margin": 0.03, "all methods but RPBE": {"on_each_member's_sign": {"agree": 1, "disagree": 2, "too_close_to_tell": 1}, "on_each_pair's_order": {"agree": 4, "disagree": 0, "too_close_to_tell": 2}}, "all methods": {"on_each_member's_sign": {"agree": 0, "disagree": 4}, "on_each_pair's_order": {"agree": 4, "disagree": 0, "too_close_to_tell": 2}}, "HSE06-D3(BJ) against r²SCAN+rVV10": {"on_each_member's_sign": {"agree": 4, "disagree": 0}, "on_each_pair's_order": {"agree": 4, "disagree": 0, "too_close_to_tell": 2}, "mean_difference": -0.055, "mean_absolute_difference_as_percent_of_the_mean_size": 46.8, "mean_absolute_difference_in_changes_between_members_as_percent_of_their_mean_size": 12.1}, "rev-vdW-DF2 against r²SCAN+rVV10": {"on_each_member's_sign": {"agree": 1, "disagree": 2, "too_close_to_tell": 1}, "on_each_pair's_order": {"agree": 4, "disagree": 0, "too_close_to_tell": 2}, "mean_difference": 0.147, "mean_absolute_difference_as_percent_of_the_mean_size": 125.5, "mean_absolute_difference_in_changes_between_members_as_percent_of_their_mean_size": 51.5}, "RPBE against r²SCAN+rVV10": {"on_each_member's_sign": {"agree": 0, "disagree": 4}, "on_each_pair's_order": {"agree": 4, "disagree": 0, "too_close_to_tell": 2}, "mean_difference": 0.497, "mean_absolute_difference_as_percent_of_the_mean_size": 423.4, "mean_absolute_difference_in_changes_between_members_as_percent_of_their_mean_size": 51.5}}}, {"quantity": "the adsorption energy, in eV", "methods_and_checks": ["Plane-wave PAW DFT on slabs in the DFT code, with no zero-point terms. A learned potential proposed the structures, r²SCAN+rVV10 converged them, and any other method is a single point on those. This sort of step missed our check against measurements. Against 3 measured activation energies of hydrides' and HCl's sticking on Si(001) and Ge(001), with zero-point terms added and the lowest of our mechanisms for each, r²SCAN+rVV10 was off by 0.33 eV on average (98% of their mean size), and too low in each. On the same structures the error was 0.26 eV (77%) in HSE06-D3(BJ), 0.21 eV (62%) in rev-vdW-DF2, 0.19 eV (57%) in RPBE. An apparent activation energy of sticking is only a rough measure of the saddle's energy from the gas. RPBE has no dispersion term, so can put a state that dispersion binds, as it does a large adsorbed molecule, far too high. The methods' agreement is therefore also counted without it."], "members": [{"member": "Si", "note": "Its own record lists a doubt.", "r²SCAN+rVV10": -0.41, "HSE06-D3(BJ)": -0.5, "rev-vdW-DF2": -0.36, "RPBE": 0.01}, {"member": "Si₀.₂₅Ge₀.₇₅", "r²SCAN+rVV10": -0.36, "HSE06-D3(BJ)": -0.46, "rev-vdW-DF2": -0.29, "RPBE": 0.07}, {"member": "Si₀.₅Ge₀.₅", "r²SCAN+rVV10": -0.51, "HSE06-D3(BJ)": -0.64, "rev-vdW-DF2": -0.43, "RPBE": 0.15}, {"member": "Si₀.₇₅Ge₀.₂₅", "r²SCAN+rVV10": -0.47, "HSE06-D3(BJ)": -0.55, "rev-vdW-DF2": -0.39, "RPBE": -0.01}], "agreement": {"margin": 0.03, "all methods but RPBE": {"on_each_member's_sign": {"agree": 4, "disagree": 0}, "on_each_pair's_order": {"agree": 5, "disagree": 0, "too_close_to_tell": 1}}, "all methods": {"on_each_member's_sign": {"agree": 0, "disagree": 2, "too_close_to_tell": 2}, "on_each_pair's_order": {"agree": 2, "disagree": 3, "too_close_to_tell": 1}}, "HSE06-D3(BJ) against r²SCAN+rVV10": {"on_each_member's_sign": {"agree": 4, "disagree": 0}, "on_each_pair's_order": {"agree": 6, "disagree": 0}, "mean_difference": -0.1, "mean_absolute_difference_as_percent_of_the_mean_size": 22.9, "mean_absolute_difference_in_changes_between_members_as_percent_of_their_mean_size": 31.4}, "rev-vdW-DF2 against r²SCAN+rVV10": {"on_each_member's_sign": {"agree": 4, "disagree": 0}, "on_each_pair's_order": {"agree": 5, "disagree": 0, "too_close_to_tell": 1}, "mean_difference": 0.07, "mean_absolute_difference_as_percent_of_the_mean_size": 16.0, "mean_absolute_difference_in_changes_between_members_as_percent_of_their_mean_size": 19.6}, "RPBE against r²SCAN+rVV10": {"on_each_member's_sign": {"agree": 0, "disagree": 2, "too_close_to_tell": 2}, "on_each_pair's_order": {"agree": 2, "disagree": 3, "too_close_to_tell": 1}, "mean_difference": 0.492, "mean_absolute_difference_as_percent_of_the_mean_size": 112.6, "mean_absolute_difference_in_changes_between_members_as_percent_of_their_mean_size": 147.1}}}, {"quantity": "the reaction energy, in eV", "methods_and_checks": ["Plane-wave PAW DFT on slabs in the DFT code, with no zero-point terms. A learned potential proposed the structures, r²SCAN+rVV10 converged them, and any other method is a single point on those. This sort of step missed our check against measurements. Against 3 measured activation energies of hydrides' and HCl's sticking on Si(001) and Ge(001), with zero-point terms added and the lowest of our mechanisms for each, r²SCAN+rVV10 was off by 0.33 eV on average (98% of their mean size), and too low in each. On the same structures the error was 0.26 eV (77%) in HSE06-D3(BJ), 0.21 eV (62%) in rev-vdW-DF2, 0.19 eV (57%) in RPBE. An apparent activation energy of sticking is only a rough measure of the saddle's energy from the gas. RPBE has no dispersion term, so can put a state that dispersion binds, as it does a large adsorbed molecule, far too high. The methods' agreement is therefore also counted without it."], "members": [{"member": "Si", "note": "Its own record lists a doubt.", "r²SCAN+rVV10": -2.28, "HSE06-D3(BJ)": -2.33, "rev-vdW-DF2": -2.04, "RPBE": -1.69}, {"member": "Si₀.₂₅Ge₀.₇₅", "r²SCAN+rVV10": -2.19, "HSE06-D3(BJ)": -2.24, "rev-vdW-DF2": -1.89, "RPBE": -1.55}, {"member": "Si₀.₅Ge₀.₅", "r²SCAN+rVV10": -2.18, "HSE06-D3(BJ)": -2.23, "rev-vdW-DF2": -1.9, "RPBE": -1.56}, {"member": "Si₀.₇₅Ge₀.₂₅", "r²SCAN+rVV10": -2.21, "HSE06-D3(BJ)": -2.26, "rev-vdW-DF2": -1.96, "RPBE": -1.61}], "agreement": {"margin": 0.03, "all methods but RPBE": {"on_each_member's_sign": {"agree": 4, "disagree": 0}, "on_each_pair's_order": {"agree": 3, "disagree": 0, "too_close_to_tell": 3}}, "all methods": {"on_each_member's_sign": {"agree": 4, "disagree": 0}, "on_each_pair's_order": {"agree": 3, "disagree": 0, "too_close_to_tell": 3}}, "HSE06-D3(BJ) against r²SCAN+rVV10": {"on_each_member's_sign": {"agree": 4, "disagree": 0}, "on_each_pair's_order": {"agree": 3, "disagree": 0, "too_close_to_tell": 3}, "mean_difference": -0.05, "mean_absolute_difference_as_percent_of_the_mean_size": 2.3, "mean_absolute_difference_in_changes_between_members_as_percent_of_their_mean_size": 0.0}, "rev-vdW-DF2 against r²SCAN+rVV10": {"on_each_member's_sign": {"agree": 4, "disagree": 0}, "on_each_pair's_order": {"agree": 3, "disagree": 0, "too_close_to_tell": 3}, "mean_difference": 0.268, "mean_absolute_difference_as_percent_of_the_mean_size": 12.1, "mean_absolute_difference_in_changes_between_members_as_percent_of_their_mean_size": 65.6}, "RPBE against r²SCAN+rVV10": {"on_each_member's_sign": {"agree": 4, "disagree": 0}, "on_each_pair's_order": {"agree": 3, "disagree": 0, "too_close_to_tell": 3}, "mean_difference": 0.612, "mean_absolute_difference_as_percent_of_the_mean_size": 27.7, "mean_absolute_difference_in_changes_between_members_as_percent_of_their_mean_size": 53.1}}}]}